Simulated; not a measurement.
{"formula": "RbCdPO4", "space_group": "P2_1/m", "property": "relaxed structure and formation energy", "method": {"name": "r²SCAN", "program": "dft", "known_error": "On oxides and halides in our tests, it missed measured formation enthalpies by 0.07 eV per atom and volumes by 1% on average. Its competing phases and elements may have used any of our builds. Put on one zero, their energies agreed within 0.13 meV per atom in nine of ten, but about one magnetic run in fifty ended in another state."}, "notes": ["A learned potential took the relaxation's first steps, and DFT finished it. No distortion of lower symmetry was looked for, except any that an order of spins or orbitals brings, so the crystal may be unstable against one.", "The hull is built from a list of measured and predicted phases of these elements, in the same method. Most of those were relaxed by a learned potential and then loosely by DFT, which in a few left the potential's cell as it was.", "A label such as O1 counts that element's sites, in the structure's order.", "The formation energy is relative to bcc Rb, hcp Cd, black P (measured enthalpies usually start from red P or else from white P, which lies higher) and O₂ molecules.", "Our list of phases has no other structure of this formula, so none was compared.", "The gap in r²SCAN is typically 20 to 30% too narrow, by our tests."], "values": {"formation_energy_eV_per_atom": -2.184, "energy_above_hull_meV_per_atom": 0, "cohesive_energy_eV_per_atom": 4.55, "band_gap_eV": 3.74, "gap_is_direct": false, "least_direct_gap_eV": 3.83, "density_g_per_cm3": 4.43, "volume_Å3_per_atom": 15.67, "magnetic_order": "none", "dimensions_of_bonding": 3, "is_polar": false, "nearest_neighbours_Å": {"P–O": 1.54, "Cd–O": 2.29, "Rb–O": 2.79}, "neighbours": {"Rb": "8 O at 2.79 to 3.11 Å", "Cd": "6 O at 2.29 to 2.44 Å [distorted CdO₆ trigonal prism]", "P": "4 O (2 at 1.54 and 2 at 1.56 Å)", "O1": "1 P at 1.54 Å, 1 Cd at 2.39 Å (P–O–Cd 92°) and 3 Rb (1 at 2.91 and 2 at 3.03 Å)", "O2": "1 P at 1.54 Å, 1 Cd at 2.30 Å (P–O–Cd 95°) and 1 Rb at 2.79 Å", "O3": "1 P at 1.56 Å, 2 Cd at 2.29 and 2.44 Å and 2 Rb at 3.03 and 3.11 Å"}, "shortest_distances_of_other_pairs_Å": {"Cd–Cd": 3.62, "Rb–Cd": 3.62, "Rb–Rb": 3.87}, "lowest_mixture_of_other_formulas": [{"formula": "Rb2CdP2O7", "space_group": "P2_1/c", "share_of_atoms": 0.857, "formation_energy_eV_per_atom": -2.322, "structure_is_from": "the Materials Project"}, {"formula": "CdO", "space_group": "Fm-3m", "share_of_atoms": 0.143, "formation_energy_eV_per_atom": -1.257, "structure_is_from": "the Materials Project"}], "energy_above_that_mixture_meV_per_atom": -14}, "structure": {"cell": {"a": 5.472, "b": 5.72, "c": 7.348, "beta": 107.5}, "sites": [["Rb", "2e", 0.1961, 0.25, 0.4342], ["Cd", "2e", 0.289, 0.25, 0.9664], ["P", "2e", 0.7377, 0.25, 0.8423], ["O", "2e", 0.9025, 0.25, 0.7053], ["O", "2e", 0.9149, 0.25, 0.0489], ["O", "4f", 0.4467, 0.5348, 0.1909]], "relaxed_in": "r²SCAN", "before_relaxation": {"source": "a calculated one from the Alexandria database", "space_group": "P2_1/m", "cell": {"a": 5.563, "b": 5.869, "c": 7.417, "beta": 107.11}, "sites": [["Rb", "2e", 0.197, 0.25, 0.4334], ["Cd", "2e", 0.2916, 0.25, 0.9674], ["P", "2e", 0.7428, 0.25, 0.8439], ["O", "2e", 0.9036, 0.25, 0.7044], ["O", "2e", 0.9198, 0.25, 0.0489], ["O", "4f", 0.4415, 0.5386, 0.1887]]}}, "notes_on_the_results": {"notes": ["Through its 6 O, Cd shares edges with 2 Cd and 2 P, and corners with 2 P. Through its 4 O, P shares edges with 2 Cd, and corners with 2 Cd. That count leaves out Rb.", "The relaxed crystal is itself among the listed phases, one from Alexandria.", "No moments survive from a start with parallel spins.", "The band gap is indirect, from a point near k = (0, 0.25, 0.5) to Γ. The least direct gap lies at Γ. Here k is in the reciprocal axes of the conventional cell."]}, "run_times": {"relaxation_and_ground_state": ["The learned potential PET-MAD, first guess at the structure, which DFT may not use (14 atoms): 21 s on 4 vCPUs (AMD EPYC).", "r²SCAN single point (14 atoms, 48 k-points, spin-polarised): 21 s on 4 vCPUs (Intel Xeon).", "r²SCAN single point (14 atoms, 200 k-points): 13 s on 16 vCPUs (Intel Xeon).", "r²SCAN relaxation (14 atoms, 48 k-points, 5 steps): 8 s on 16 vCPUs (Intel Xeon).", "r²SCAN single point with band energies (14 atoms, 48 k-points, bands at 103 k-points): 12 s on 16 vCPUs (Intel Xeon).", "r²SCAN single point with band energies (14 atoms, 48 k-points, bands at 20 k-points): 20 s on 4 vCPUs (Intel Xeon).", "Together these used 13 vCPU-minutes."]}}